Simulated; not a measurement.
{"formula": "CsTbMgTe3", "space_group": "Cmcm", "property": "band gap", "method": {"name": "HSE06, without phonons or spin–orbit coupling, but for the values that name the coupling", "program": "our DFT code", "known_error": "In our tests on six semiconductors with 4f electrons in the core, HSE06's gap was narrower than the measured one, mostly an edge of absorption, by 0.35 eV on average and by up to 0.6."}, "notes": ["Real 4f levels can lie within the gap, and absorb light below it.", "Coordinates of k are in the reciprocal axes of the conventional cell.", "The remaining notes are on the crystal's structure and ground state.", "Tb is calculated as trivalent, with its 4f electrons held in the core, so their moment and levels are left out. Its PAW file is pslibrary's, regenerated with an added f projector that was set by agreement with VASP.", "The ground state's values with spin–orbit coupling are our DFT code's without it, plus the changes that VASP finds in r²SCAN, since our DFT code can't add it with our PAW files that hold 4f electrons in the core."], "caution": "The crystal's structure or ground state is in some doubt; see the notes after the results.", "values": {"band_gap_eV": 2.34, "gap_type": "indirect", "valence_top_at": "Γ", "conduction_bottom_at": "zone-boundary point k = (0, 1, 0)", "least_direct_gap_eV": 2.47, "least_direct_gap_at": "zone-boundary point k = (0, 1, 0)", "band_gap_with_spin_orbit_eV": 2.09, "least_direct_gap_with_spin_orbit_eV": 2.21}, "structure": {"cell": {"a": 4.509, "b": 16.715, "c": 11.832}, "sites": [["Cs", "4c", 0, 0.2556, 0.25], ["Tb", "4a", 0, 0, 0], ["Mg", "4c", 0, 0.5396, 0.25], ["Te", "4c", 0, 0.9397, 0.25], ["Te", "8f", 0, 0.3763, 0.5503]], "relaxed_in": "r²SCAN+rVV10", "starting_structure": "a calculated one, made by putting other elements into a structure from the Materials Project or the Crystallography Open Database and relaxing it with the learned potential PET-OMat"}, "ground_state": {"method": "r²SCAN+rVV10", "program": "our DFT code", "energy_above_hull_meV_per_atom": 0, "band_gap_eV": 1.97, "band_gap_with_spin_orbit_eV": 1.72, "magnetic_order_without_4f_moments": "none"}, "notes_on_the_results": {"notes": ["The gap with spin–orbit coupling is HSE06's, less the 0.25 eV that the coupling takes from the gap in VASP's r²SCAN on this structure. That is only an estimate, and may be too wide, since VASP's band edges weren't searched for. The least direct gap with it is estimated in the same way. The coupling can't be added in our DFT code, since our PAW files with 4f electrons in the core are only scalar-relativistic.", "The remaining notes are on the crystal's structure and ground state.", "The ground state's band edges weren't searched for again with spin–orbit coupling, so its gap with that may be too wide."]}, "run_times": {"this_property": ["Our DFT code, HSE06 single point with band energies (12 atoms, 24 k-points, bands at 3 k-points): 4.1 min on 16 vCPUs (AMD EPYC)."]}}